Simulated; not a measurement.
{"material": "amorphous Si₀.₇Sc₀.₃O₁.₈₅ on GaN", "family": "amorphous insulators on GaN and silicon carbide", "design": {"channel": "GaN", "host": "Si", "guest": "Sc", "share": 0.3, "nitrogen": 0}, "what": "band alignment of amorphous Si₀.₇Sc₀.₃O₁.₈₅ on GaN(0001)", "method": "The line-up is the mean of 10 stacks in r²SCAN, and the insulator's edges are the median of 6 vibrating cells in dielectric-dependent PBE0. All were quenched with the learned potential PET-MAD. The channel's edges are HSE06's, with spin–orbit coupling. The code is our DFT code, but for the channel's lattice and spin–orbit shift and the permittivity, which are VASP's. The interfaces are abrupt, with no interlayer. A stack has a gap if r²SCAN gives it over 0.3 eV at its one k-point. The others are averaged in, and the barriers are unsound if they are the majority. The optical permittivity is from r²SCAN in VASP.", "check_against_measurements": {"summary": "Barriers for holes were compared with 18 photoemission values from three groups, mostly of simple oxides on GaN. A change of insulator within one group's values was 0.63 eV off, against 1.03 eV for predicting no change, but among the metal oxides alone it was hardly better than predicting no change. Barriers for electrons failed the same check (1.6 eV off, no better than no change), and oxynitrides, the interface's own dipole and the other properties are unchecked.", "properties": {"barrier for holes": {"bar": "missed, with an error in a change of 0.63 eV, where 0.5 was allowed and predicting no change gives 1.03", "least_change_taken_as_resolved": "0.65 eV"}}, "failed": {"barrier for electrons": "an error in a change of 1.63 eV, against a bar of 0.50 and 1.60 for predicting no change"}}, "known_limit": "Against 12 measured cases on GaN and SiC, ten of this method's conduction edges were within about 0.8 eV, as often high as low. MgO's was about 3 eV too low, and that of an oxide of Al and Ti 1.5 eV too high. So a change in the barrier for electrons between insulators was no better than predicting none.", "caveats": ["By our own rule, a cell is partly crystallised if its cations' strongest Bragg peak is over half a perfect crystal's. Glassy ones have 0.15 to 0.4 of it, and some lie between.", "The hybrid's gaps of these glasses can miss those of real films by about 2 eV either way. Silica's is 9.9 eV against a measured 8.9 (Afanas'ev and Stesmans, 2000), and MgO's barriers on GaN are 2.3 eV for holes and 0.1 for electrons, against a measured 1.2 and 2.8 (Supardan and colleagues, 2019)."], "against_photoemission": "This very pair wasn't compared. In the check's SiO₂ on GaN, the barrier for holes is within 0.1 eV of the median of 2 series of measurements (whose values span 1.2 eV). This design may miss by another amount.", "percent_of_stacks_with_a_gap": 100.0, "channel_gap_ev": 3.154, "values": {"electron_barrier_ev": 3.338, "hole_barrier_ev": 1.762, "insulator_gap_ev": 8.254, "density_g_cm3": 2.528, "optical_permittivity": 2.528}, "standard_errors_of_sampling": {"electron_barrier_ev": 0.17, "hole_barrier_ev": 0.186, "insulator_gap_ev": 0.218, "density_g_cm3": 0.049, "optical_permittivity": 0.04}, "partly_crystallised_but_counted_with_the_rest": {"stacks": "0 of 10", "cells_of_the_glass": "0 of 6"}, "definitions": "The barrier for holes is the channel's valence edge less the insulator's, and that for electrons is the insulator's conduction edge less the channel's. By our own rule, the glass's valence edge passes over one filled level for every 20 anions, which in oxides usually puts it 0.2 to 0.7 eV under the highest, and with nitrogen can put it further. Its conduction edge passes over up to as many empty levels that are spread over fewer than ten atoms.", "run_times": ["r²SCAN and HSE06 on the channel's crystal in our DFT code (4 atoms): 11 s on 16 vCPUs (Intel Xeon).", "melt, quench and vibrations of the glass with PET-MAD, 6 runs (114 atoms): 978 to 2,525 s each on 4 vCPUs (AMD EPYC, Intel Xeon).", "r²SCAN relaxation of the glass in our DFT code, 6 runs (114 atoms): 125 to 663 s each on 16 vCPUs (AMD EPYC, Intel Xeon).", "levels of the glass in our DFT code, once with HSE06 and twice with dielectric-dependent PBE0, 6 runs (114 atoms): 268 to 544 s each on 16 vCPUs (AMD EPYC, Intel Xeon).", "melt and quench of the insulator on the channel with PET-MAD, 10 runs (291 atoms): 796 to 1,895 s each on 16 vCPUs (AMD EPYC, Intel Xeon).", "r²SCAN relaxation of the stack in our DFT code, 10 runs (381 atoms): 300 to 758 s each on 16 vCPUs (AMD EPYC)."]}